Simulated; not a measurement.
{"property": "core-level binding energies and their shifts (XPS)", "surface": "Ru(0001), with a quarter layer of O in hcp hollows (2×2)", "species": "Hf(NMe2)4 (tetrakis(dimethylamido)hafnium), adsorbed whole. Its Hf is bonded to 1 O of the surface; 2 of its N are each bonded to 1 Ru of the surface.", "structure_from": "r²SCAN+rVV10 in our DFT code relaxed it, after a search with a learned potential. It's the lowest structure found in which the adsorbate stays whole, and its reactions, which may lead lower, weren't searched for. In that functional it lies at -3.23 eV from the clean slab and the free adsorbate.", "series": ["Core levels after adsorption of compounds of Hf on Ru(0001), with a quarter layer of O in hcp hollows (2×2), changing the ligands", "Core levels after adsorption of the compounds M(NMe2)4 on Ru(0001), with a quarter layer of O in hcp hollows (2×2), changing the central atom M", "Core levels after adsorption of Hf(NMe2)4 on metals with adsorbed O, changing the metal, with its usual cover of O", "Core levels after adsorption of Hf(NMe2)4 on the metals, nitrides and oxides that meet in selective deposition, changing the surface", "Core levels after adsorption of Hf(NMe2)4 on Ru(0001), changing how the surface is ended"], "slab": "The slab was cut from the bulk crystal, with 4 atomic layers. The lowest 2 are held at the bulk's places. Here its cell has 64 Ru, 4 O, Hf, 8 C, 4 N and 24 H in all, on 1.01 nm², which makes 0.99 of the added species per nm².", "definition": "A binding energy is the energy that takes one electron out of that atom's core shell, with the other electrons relaxed and the nuclei held, as in the main line of an X-ray photoelectron spectrum (XPS). It counts from the Fermi level. For a shift from a gas, the clean face's work function is added. A shift is this line less the other, so that a positive one is a higher binding energy. Its initial-state part is the change in the depth of the shell's Kohn–Sham level without a hole, and its final-state part is the rest, which is negative where the hole is better screened. Satellites, multiplets and vibrations are left out.", "method": "Plane-wave PAW DFT in VASP 6.6.1, in r²SCAN, RPBE and PBEsol, all on that one structure, with a cutoff of 450 eV, real-space projectors, Gaussian smearing of 0.15 eV, a shifted 3×3 mesh, and the Coulomb kernel cut off across the vacuum. The PAW files are Ru, O, Hf_sv_GW, C, N_GW and H. Each energy is the difference of two self-consistent total energies, with and without the hole (ΔSCF). The hole is spherical and has no spin, and the rest of the core is frozen. The runs have no spin. The electron goes to the Fermi level. Our own classical correction, for a charge and its mirror image with the calculated dipole, takes out the repulsion of the hole's periodic images. Charges are Bader's, from critic2, and count the hole's own. They're only a rough guide to a shift, since a hole makes its atom's basin swell, and the border between two atoms of one element moves easily. So a species' gain of Bader electrons overstates what the hole draws from the slab, most of all where its atom is bonded to the surface. A bond here is a distance within about 0.4 Å of the sum of two covalent radii.", "scale": "The calculation gives only differences, so each functional is made to match one measured line of each element, which no shift depends on: Hf 4f7/2 at 14.2 eV from the Fermi level in hafnium (as given by the X-Ray Data Booklet); N 1s at 405.52 eV in NH3 gas (as given by Jana and Herbert, 2023); C 1s at 290.84 eV in CH4 gas (as given by Wang and Chong, 2025); Ru 3d5/2 at 280 eV from the Fermi level in ruthenium (as given by the X-Ray Data Booklet); O 1s at 539.9 eV in H2O gas (as given by Ozaki et al., 2016).", "known_errors": "Our lab check was on faces of metals, clean and with atoms or small molecules. r²SCAN missed 19 measured shifts of the substrate's own top atoms by 0.07 eV on average, or 20% of their mean size (RPBE by 0.06 eV and PBEsol by 0.06 eV), and by 0.1 at most, and had the right sign in 15 of the 15 of 0.2 eV or more. It missed 34 binding energies by 0.20 eV on average, or 0.05% (RPBE by 0.26 eV and PBEsol by 0.27 eV), and by 0.7 at most. In a change of those from one species or surface to another it missed by 0.29 eV, or 23% of the changes' mean size. That met our own marks. It had no case like this one, with such a species on this sort of substrate, so these values' errors may be larger. A transition metal's own line in a compound is less sure: r²SCAN missed 6 measured shifts of Ti, Cr, Fe and Co between gases by 0.45 eV on average, or 18% (HSE06 by 0.30 eV). The scale of Hf is set in a metallic crystal, and carries over to other materials less well. On such scales r²SCAN's binding energies of gases were off from measurements by -0.1 to +0.1 eV for Sn, -1.2 to -0.3 eV for Ti, -1.1 to -0.3 eV for Cr, +0.3 to +0.4 eV for Fe and +0.2 to +0.9 eV for Co (at most 0.3%), and no other element was tested. A distance between such a line and another element's has that error too, and shifts between like compounds should be surer. On the molecules by which we chose the PAW files, r²SCAN's shifts differed on average from those of all-electron PySCF, whose whole core relaxes, by 0.04 eV for Hf (2%; 3 molecules; 0.25 eV in the final-state part alone), 0.04 eV for N (1%; 8 molecules; 0.02 eV in the final-state part alone), 0.05 eV for C (1%; 10 molecules; 0.03 eV in the final-state part alone), 0.34 eV for Ru (5%; 3 molecules; 0.07 eV in the final-state part alone) and 0.03 eV for O (2%; 8 molecules; 0.05 eV in the final-state part alone). In tests on Al, Cu or Ru, a line moved by 0.02 eV on average and 0.07 at most with the holes twice as far apart, at the same coverage (6 holes, in PBEsol); by 0.01 eV on average and 0.02 at most with a finer k-mesh (6 holes, in PBEsol); by 0.04 eV on average and 0.14 at most with a cutoff of 600 eV and exact projectors (6 holes, in r²SCAN). At the top of a tall species the holes' distance moved one by 0.11 eV. No thicker slab of a metal was tested. No shift of a surface species from a free molecule was checked against measurements, and such a one also has the error of the face's vacuum level. The lines are for this coverage, and include the field of the species in the other cells. In three PBEsol tests outside metals, a quarter of the coverage moved a line by 0.14 to 0.37 eV, or 14 to 27% of the species' change to the vacuum level. A line also depends on its structure: bonds 0.02 Å shorter moved one molecule's Hf 4f by 0.22 eV.", "substrate": {"about": "Its own lines are of a hole in a supercell of 96 atoms of the bulk crystal, at the slab's calculated lattice. The scales' crystals have lattices of their own, so even a pure metal's line can differ a little from the one that sets its scale.", "binding_energy_eV": {"Ru 3d5/2": {"r²SCAN": 279.99, "RPBE": 280.0, "PBEsol": 279.99}}, "clean_face's_work_function_eV": {"r²SCAN": 5.21, "RPBE": 5.02, "PBEsol": 5.3}, "work_function_with_the_species_in_r²SCAN_eV": 3.9}, "lines": [{"line": "Hf 4f7/2", "atom": "Hf1", "which_is": "Hf in Hf(NMe2)4, bonded to 4 N, and to O of the surface", "atoms_like_it_with_itself": 1, "bond_lengths_ang": {"N": [2.04, 2.06, 2.35, 2.37], "surface O": [2.18]}, "height_over_the_clean_face's_outermost_heavy_atom_ang": 1.6, "binding_energy_eV": {"r²SCAN": 15.3, "RPBE": 15.19, "PBEsol": 15.02}, "shifts": [{"from": "free Hf(NMe2)4's Hf bonded to 4 N", "eV": {"r²SCAN": 0.32, "RPBE": 0.21, "PBEsol": 0.41}, "initial-state_part_in_r²SCAN_eV": 2.32, "final-state_part_in_r²SCAN_eV": -2.0}], "in_r²SCAN": {"bader_charge_without_and_with_the_hole_e": [2.35, 2.25], "species'_gain_of_bader_electrons_with_the_hole": 0.82, "correction_for_the_hole's_images_already_included_eV": -0.03}}, {"line": "N 1s", "atom": "N2", "which_is": "N in Hf(NMe2)4, bonded to 2 C and Hf, and to Ru of the surface", "atoms_like_it_with_itself": 2, "bond_lengths_ang": {"C": [1.47, 1.48], "Hf": [2.37], "surface Ru": [2.26]}, "height_over_the_clean_face's_outermost_heavy_atom_ang": 1.1, "binding_energy_eV": {"r²SCAN": 397.57, "RPBE": 397.66, "PBEsol": 397.81}, "shifts": [{"from": "free Hf(NMe2)4's N bonded to 2 C and Hf", "eV": {"r²SCAN": -0.18, "RPBE": -0.22, "PBEsol": -0.01}, "initial-state_part_in_r²SCAN_eV": 2.23, "final-state_part_in_r²SCAN_eV": -2.41}], "in_r²SCAN": {"bader_charge_without_and_with_the_hole_e": [-1.17, -1.16], "species'_gain_of_bader_electrons_with_the_hole": 0.58, "range_of_the_like_atoms'_initial-state_shifts_from_this_one_eV": [0.0, 0.07], "correction_for_the_hole's_images_already_included_eV": -0.02}}, {"line": "C 1s", "atom": "C3", "which_is": "C in Hf(NMe2)4, bonded to 3 H and N", "atoms_like_it_with_itself": 8, "bond_lengths_ang": {"H": [1.09, 1.1, 1.1], "N": [1.45]}, "height_over_the_clean_face's_outermost_heavy_atom_ang": 2.2, "binding_energy_eV": {"r²SCAN": 284.98, "RPBE": 285.0, "PBEsol": 284.91}, "shifts": [{"from": "free Hf(NMe2)4's C bonded to 3 H and N (the mean of 8 such atoms, at 290.92 eV in r²SCAN, which lie from 290.85 to 290.98)", "eV": {"r²SCAN": -0.73, "RPBE": -0.83, "PBEsol": -0.67}, "initial-state_part_in_r²SCAN_eV": 1.06, "final-state_part_in_r²SCAN_eV": -1.79}], "in_r²SCAN": {"bader_charge_without_and_with_the_hole_e": [0.31, -0.78], "species'_gain_of_bader_electrons_with_the_hole": 0.45, "range_of_the_like_atoms'_initial-state_shifts_from_this_one_eV": [-0.09, 0.31], "correction_for_the_hole's_images_already_included_eV": -0.08}}, {"line": "N 1s", "atom": "N4", "which_is": "N in Hf(NMe2)4, bonded to 2 C and Hf", "atoms_like_it_with_itself": 2, "bond_lengths_ang": {"C": [1.45, 1.46], "Hf": [2.06]}, "height_over_the_clean_face's_outermost_heavy_atom_ang": 2.5, "binding_energy_eV": {"r²SCAN": 397.59, "RPBE": 397.63, "PBEsol": 397.75}, "shifts": [{"from": "free Hf(NMe2)4's N bonded to 2 C and Hf", "eV": {"r²SCAN": -0.15, "RPBE": -0.25, "PBEsol": -0.07}, "initial-state_part_in_r²SCAN_eV": 1.5, "final-state_part_in_r²SCAN_eV": -1.65}], "in_r²SCAN": {"bader_charge_without_and_with_the_hole_e": [-1.28, -1.19], "species'_gain_of_bader_electrons_with_the_hole": 0.54, "correction_for_the_hole's_images_already_included_eV": -0.1}}, {"line": "Ru 3d5/2", "atom": "Ru5", "which_is": "surface Ru bonded to 9 Ru, and to N of the species", "atoms_like_it_with_itself": 2, "bond_lengths_ang": {"Ru": "2.65 to 2.76", "species N": [2.26]}, "height_over_the_clean_face's_outermost_heavy_atom_ang": -1.1, "binding_energy_eV": {"r²SCAN": 279.67, "RPBE": 279.69, "PBEsol": 279.72}, "shifts": [{"from": "the substrate's own line", "eV": {"r²SCAN": -0.33, "RPBE": -0.3, "PBEsol": -0.27}, "initial-state_part_in_r²SCAN_eV": -0.27, "final-state_part_in_r²SCAN_eV": -0.06}], "in_r²SCAN": {"bader_charge_without_and_with_the_hole_e": [0.17, -0.13], "correction_for_the_hole's_images_already_included_eV": 0.0}}, {"line": "O 1s", "atom": "O6", "which_is": "surface O bonded to 3 Ru, and to Hf of the species", "atoms_like_it_with_itself": 1, "bond_lengths_ang": {"Ru": [2.08, 2.08, 2.09], "species Hf": [2.18]}, "height_over_the_clean_face's_outermost_heavy_atom_ang": 0.1, "binding_energy_eV": {"r²SCAN": 530.45, "RPBE": 530.51, "PBEsol": 530.77}, "in_r²SCAN": {"bader_charge_without_and_with_the_hole_e": [-1.04, -0.73], "correction_for_the_hole's_images_already_included_eV": 0.0}}], "agreement_of_the_functionals": {"shifts_whose_sign_they_agree_on": 3, "shifts_whose_sign_they_disagree_on": 0, "other_shifts_within_0.1_eV_of_zero_in_one_or_more": 2, "their_mean_span": "0.16 eV, or 46% of the shifts' mean size"}, "clean_face's_top_atoms'_binding_energies_in_r²SCAN_eV": ["O bonded to 3 Ru, 0.0 Å deep: 530.12", "Ru bonded to O and 9 Ru, 1.1 Å deep: 280.10", "Ru bonded to 9 Ru, 1.2 Å deep: 279.49", "Ru bonded to 12 Ru, 3.2 Å deep: 280.20"], "structure": {"about": "In Å, with z along the outward normal. The atoms with lines are numbered, and the rest of the species and the slab's nearest atoms follow.", "cell_ang": [[10.788, 0.0, 0.0], [-5.394, 9.343, 0.0], [0.0, 0.0, 23.0]], "atoms": ["Hf1 0.00 0.00 0.00", "N2 -2.32 -0.18 -0.45", "C3 -0.36 3.17 0.64", "N4 0.11 1.83 0.94", "Ru5 -2.71 -0.07 -2.67", "O6 -0.07 -1.58 -1.49", "C -0.54 -0.97 2.89", "N -0.13 -1.32 1.54", "C -0.04 -2.77 1.43", "H -1.46 -1.51 3.17", "H 0.22 -1.22 3.63", "H -0.76 0.10 2.97", "H 0.75 -3.17 2.08", "H 0.18 -3.08 0.41", "H -0.98 -3.25 1.73", "C -3.05 0.85 0.32", "C -2.80 -1.46 0.10", "H -2.85 0.71 1.39", "H -2.75 1.85 0.04", "H -4.13 0.76 0.17", "H -2.26 -2.31 -0.32", "H -3.87 -1.61 -0.09", "H -2.65 -1.48 1.19", "C 0.90 1.88 2.16", "H 1.30 0.89 2.43", "H 0.30 2.23 3.00", "H 1.75 2.56 2.05", "H -1.01 3.18 -0.23", "H -0.93 3.58 1.49", "H 0.49 3.85 0.44", "C 3.15 0.72 0.23", "N 2.29 -0.26 -0.45", "C 2.70 -1.57 0.11", "H 2.84 1.74 0.01", "H 3.11 0.57 1.32", "H 4.20 0.60 -0.07", "H 2.14 -2.40 -0.33", "H 3.77 -1.76 -0.06", "H 2.53 -1.58 1.19", "Ru 1.33 -2.45 -2.77", "Ru -0.07 0.00 -2.84", "Ru -1.47 -2.44 -2.77", "O 2.62 -6.25 -1.64", "O -2.79 -6.25 -1.62", "O -5.47 -1.62 -1.63", "Ru 2.57 -0.09 -2.68", "Ru -1.43 0.73 -4.84", "Ru -2.77 -1.62 -4.83", "Ru -4.13 0.72 -4.81", "Ru -1.35 2.25 -2.77", "Ru -4.04 -2.45 -2.76", "Ru -4.21 2.24 -2.75", "Ru -5.47 0.03 -2.74", "Ru 3.89 -2.45 -2.76", "Ru -6.74 2.24 -2.74", "Ru -0.08 4.61 -2.83", "Ru 1.19 2.25 -2.75", "Ru 2.61 -4.63 -2.76", "Ru -2.77 -4.63 -2.75", "Ru -0.07 -1.63 -4.91", "Ru -0.08 -4.73 -2.84"]}, "run_times": ["the ground state of a slab in VASP, in PBEsol and then RPBE and then r²SCAN (105 atoms): 2,329 s on 16 vCPUs (AMD EPYC).", "a core hole of a slab in VASP, in PBEsol and then RPBE and then r²SCAN, 6 runs (105 atoms): 1,700 to 4,043 s each on 16 vCPUs (AMD EPYC, Intel Xeon)."]}